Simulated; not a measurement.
{"formula": "VPd3", "space_group": "I4/mmm", "property": "surface energy and work function", "of": {"face": "(0 0 1)", "termination": "half a plane of Pd, with VPd at 1.96 Å beneath it as cut"}, "method": {"name": "r²SCAN on a slab", "program": "dft", "known_error": "In our r²SCAN tests on four faces of Fe and Ni, work functions were 0.25 to 1.0 eV too low, and Fe's mean surface energy matched measurement; other magnets' are untested."}, "notes": ["The slab was started in the crystal's magnetic order, and no other was tried at the face.", "The surface stress is rough: in our test on one face of a metal, it went from 0.8 to 1.9 N/m with the mesh and the thickness.", "The moments are sizes, for each element's outermost atoms, however deep those lie. Each is within a sphere whose radius is about 0.4 of its atom's shortest bond, so a change in that bond at the face changes the value by that alone.", "The cut leaves half of one plane on each side, and a face that ends in a whole plane can have very different values.", "The cut breaks 40.5 Pd–Pd (2.72 to 2.74 Å) and 27.0 V–Pd (2.74 Å) bonds per nm², for the two new faces together.", "The slab is bare and stoichiometric. A learned potential (PET-OMat) chose its cut and starting positions, from which r²SCAN relaxed it. A reconstruction may have been missed, and no other thickness was tried.", "The remaining notes are on the crystal's structure and ground state.", "r²SCAN can give a metal moments that are too large, or that the real one lacks, and can choose the wrong order."], "values": {"surface_energy_J_per_m2": 1.97, "work_function_eV": 4.48, "tensile_surface_stress_averaged_over_directions_N_per_m": 1.9, "outer_atoms_move_out_from_slab_middle_A": {"Pd": -0.32}, "moment_within_spheres_of_topmost_atoms_μB": {"V": 1.19}, "their_moment_within_spheres_in_the_crystal_μB": {"V": 1.61}}, "structure": {"cell": {"a": 3.849, "c": 7.826}, "sites": [["V", "2a", 0, 0, 0], ["Pd", "2b", 0, 0, 0.5], ["Pd", "4d", 0, 0.5, 0.25]], "relaxed_in": "r²SCAN", "starting_structure": "a measured one from the Crystallography Open Database", "slab": {"atoms": 24, "thickness_A": 11.7, "surface_cell": {"a": 5.45, "b": 5.44, "gamma": 90.0}}}, "ground_state": {"method": "r²SCAN", "program": "dft", "energy_above_hull_meV_per_atom": 0, "magnetic_order": "antiferromagnetic"}, "notes_on_the_results": {"notes": ["Another cut of this face gives 1.88 J/m², as the mean of its two sides."]}, "run_times": {"this_property": ["The learned potential PET-OMat, screening and relaxations of candidate slabs, 3 runs (at most 96 atoms): from 23 s (1 face) to 2.0 min (13 faces) on 16 vCPUs (Intel Xeon), summing to 2.9 min.", "r²SCAN relaxation in a fixed cell, 4 runs (spin-polarised, cell with vacuum): from 8.6 min (24 atoms, 56 k-points, 4 steps) to 41 min (24 atoms, 49 k-points, 4 steps) on 16 vCPUs (AMD EPYC), summing to 89 min.", "r²SCAN relaxation in a fixed cell (24 atoms, 40 k-points, spin-polarised, cell with vacuum, 4 steps): 47 min on 32 vCPUs (AMD EPYC).", "r²SCAN single point, 7 runs (spin-polarised): from 1.7 min (8 atoms, 1,824 k-points) to 30 min (24 atoms, 96 k-points, cell with vacuum) on 16 vCPUs (AMD EPYC), summing to 52 min.", "r²SCAN single point, 2 runs (spin-polarised, cell with vacuum): 23 min (24 atoms, 100 k-points) and 35 min (48 atoms, 48 k-points) on 32 vCPUs (Intel Xeon).", "r²SCAN relaxation in a fixed cell, with its SCF unconverged, 2 runs (24 atoms, spin-polarised, cell with vacuum): 13 min (49 k-points) and 20 min (40 k-points) on 16 vCPUs (AMD EPYC).", "r²SCAN single point, with its SCF unconverged (24 atoms, 100 k-points, spin-polarised, cell with vacuum): 14 min on 16 vCPUs (AMD EPYC).", "r²SCAN single point, with its SCF unconverged (48 atoms, 48 k-points, spin-polarised, cell with vacuum): 17 min on 32 vCPUs (AMD EPYC).", "r²SCAN single point, out of memory (48 atoms, 48 k-points, spin-polarised, cell with vacuum): 2 s on 32 vCPUs (Intel Xeon).", "Together these used 115 vCPU-hours.", "These runs were for 5 cuts of its faces together."]}}